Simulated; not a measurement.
{"formula": "Ba2NiH6", "space_group": "Cmce", "property": "relaxed structure and formation energy", "method": {"name": "r²SCAN", "program": "dft", "known_error": "On compounds other than oxides and halides in our tests, it missed measured formation enthalpies by 0.06 eV per atom and volumes by 1.6% on average. Its competing phases and elements may have used any of our builds. Put on one zero, their energies agreed within 0.13 meV per atom in nine of ten, but about one magnetic run in fifty ended in another state."}, "notes": ["A learned potential took the relaxation's first steps, and DFT finished it. No distortion of lower symmetry was looked for, except any that an order of spins or orbitals brings, so the crystal may be unstable against one.", "The hull is built from a list of measured and predicted phases of these elements, in the same method. Most of those were relaxed by a learned potential and then loosely by DFT, which in a few left the potential's cell as it was.", "In our tests the cohesive energies of 22 transition metals missed by 0.4 eV per atom on average, and a compound carries its elements' errors in proportion.", "The formation energy leaves out zero-point energy, which matters with so much hydrogen.", "A label such as H1 counts that element's sites, in the structure's order.", "Through its 12 H, Ba shares faces with 5 Ba, edges with 4 Ba and 4 Ni, and corners with 8 Ba. Through its 4 H, Ni shares edges with 8 Ba.", "The formation energy is relative to bcc Ba, ferromagnetic fcc Ni and H₂ molecules.", "Our list of phases has no other structure of this formula, so none was compared.", "The gap in r²SCAN is typically 20 to 30% too narrow, by our tests."], "structure": {"cell": {"a": 14.641, "b": 5.801, "c": 5.801}, "sites": [["Ba", "8d", 0.3606, 0, 0], ["Ni", "4a", 0, 0, 0], ["H", "8d", 0.1045, 0, 0], ["H", "8e", 0.25, 0.2501, 0.25], ["H", "8f", 0, 0.189, 0.189]], "relaxed_in": "r²SCAN", "before_relaxation": {"source": "a guess, made by putting other elements into another crystal's structure, and relaxing or resizing it with learned potentials", "space_group": "Cmce", "cell": {"a": 14.284, "b": 5.888, "c": 5.887}, "sites": [["Ba", "8d", 0.3601, 0, 0], ["Ni", "4a", 0, 0, 0], ["H", "8d", 0.1071, 0, 0], ["H", "8e", 0.25, 0.25, 0.25], ["H", "8f", 0, 0.1861, 0.1856]]}}, "values": {"formation_energy_eV_per_atom": -0.514, "energy_above_hull_meV_per_atom": 0, "cohesive_energy_eV_per_atom": 3.04, "band_gap_eV": 1.3, "gap_is_direct": true, "least_direct_gap_eV": 1.3, "density_g_per_cm3": 4.58, "volume_Å3_per_atom": 13.69, "magnetic_order": "none", "dimensions_of_bonding": 3, "is_polar": false, "nearest_neighbours_Å": {"Ni–H": 1.53, "Ba–H": 2.61}, "neighbours": {"Ba": "12 H (4 at 2.61, 4 at 2.94 and 4 at 2.95 Å) [distorted BaH₁₂ cuboctahedron]", "Ni": "4 H (2 at 1.53 and 2 at 1.55 Å) [NiH₄ square]", "H1": "1 Ni at 1.53 Å and 4 Ba at 2.95 Å", "H2": "4 Ba at 2.61 Å", "H3": "1 Ni at 1.55 Å and 4 Ba at 2.94 Å"}, "shortest_distances_of_other_pairs_Å": {"Ba–Ni": 3.55}, "lowest_mixture_of_other_formulas": [{"formula": "BaH2", "space_group": "Pnma", "share_of_atoms": 0.5, "formation_energy_eV_per_atom": -0.637, "structure_is_from": "the Materials Project"}, {"formula": "BaNi2H6", "space_group": "P6/mmm", "share_of_atoms": 0.5, "formation_energy_eV_per_atom": -0.333, "structure_is_by_analogy": true}], "energy_above_that_mixture_meV_per_atom": -29}, "notes_on_the_results": {"notes": ["The relaxed crystal is itself among the listed phases, one built by analogy with a form of Ba₂PtH₆.", "No moments survive from a start with parallel spins.", "The band gap is direct, at a point near k = (1, 0, 0.43). The valence bands are as high at a point near k = (0, 0.57, 0), to within 0.01 eV. Here k is in the reciprocal axes of the conventional cell."]}, "run_times": {"relaxation_and_ground_state": ["The learned potential PET-OMat, first guess at the structure, which DFT may not use (18 atoms): 12 s on 4 vCPUs (AMD EPYC).", "r²SCAN single point, 2 runs (18 atoms): 17 s (36 k-points, spin-polarised) and 20 s (160 k-points) on 4 vCPUs (Intel Xeon).", "r²SCAN relaxation (18 atoms, 36 k-points, 6 steps): 21 s on 4 vCPUs (Intel Xeon).", "r²SCAN single point with band energies, 2 runs (18 atoms, 36 k-points): 6 s (bands at 64 k-points) and 7 s (bands at 49 k-points) on 16 vCPUs (Intel Xeon).", "r²SCAN single point with band energies (18 atoms, 36 k-points, bands at 36 k-points): 20 s on 4 vCPUs (Intel Xeon).", "Together these used 9.5 vCPU-minutes."]}}